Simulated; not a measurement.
{"formula": "C5H6O6U", "space_group": "P2_1/c", "property": "magnetic ground state among collinear orders", "method": {"name": "r²SCAN+rVV10", "program": "dft", "known_error": "On compounds of Ce, Yb and the actinides in our tests, it told rightly whether a magnet has a net moment or is an antiferromagnet in 29 of 41, and gave moments to 30 of 43 that have no magnetic order. Its competing phases and elements may have used any of our builds. Put on one zero, their energies agreed within 0.13 meV per atom in nine of ten, but about one magnetic run in fifty ended in another state."}, "notes": ["The values leave out spin–orbit coupling.", "Where empty 5f levels set the gap, that in r²SCAN+rVV10 can be far narrower than a hybrid functional's, and we haven't tested it against measurement.", "With spin–orbit coupling a gap in r²SCAN+rVV10 is usually too narrow, so it needn't be nearer the real one than the gap without."], "caution": "Some of these results are doubtful; see the notes after them.", "values": {"magnetic_order": "none", "kind_of_order_is_decided_in_this_method": true, "net_moment_μB_per_formula_unit": 0.0}, "structure": {"cell": {"a": 5.912, "b": 9.172, "c": 13.87, "beta": 88.69}, "sites": [["U", "4e", 0.0822, 0.219, 0.0047], ["H", "4e", 0.1413, 0.6312, 0.7588], ["H", "4e", 0.2522, 0.1052, 0.7459], ["H", "4e", 0.2813, 0.5839, 0.2717], ["H", "4e", 0.3656, 0.0899, 0.3294], ["H", "4e", 0.3872, 0.6742, 0.6948], ["H", "4e", 0.42, 0.5869, 0.8721], ["C", "4e", 0.1834, 0.5315, 0.128], ["C", "4e", 0.2315, 0.0191, 0.1517], ["C", "4e", 0.298, 0.5832, 0.7296], ["C", "4e", 0.3128, 0.4996, 0.2175], ["C", "4e", 0.4354, 0.5162, 0.8093], ["O", "4e", 0.0671, 0.6464, 0.1225], ["O", "4e", 0.1128, 0.5293, 0.5813], ["O", "4e", 0.1678, 0.7404, 0.4241], ["O", "4e", 0.1992, 0.0591, 0.5591], ["O", "4e", 0.281, 0.1518, 0.1518], ["O", "4e", 0.3331, 0.1898, 0.9345]], "relaxed_in": "r²SCAN+rVV10", "starting_structure": "a measured one from the Crystallography Open Database"}, "ground_state": {"method": "r²SCAN+rVV10", "program": "dft", "energy_above_hull_meV_per_atom": 128}, "notes_on_the_results": {"notes": ["Its volume ends 5% smaller than in the measured structure from which it began. The calculation leaves out thermal and zero-point expansion.", "No moments survive from a start with parallel spins.", "The ground state's band edges weren't searched for again with spin–orbit coupling, so its gap with that may be too wide."]}}